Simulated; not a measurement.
{"formula": "SrY2Ag3", "space_group": "P4/mmm", "property": "relaxed structure and formation energy", "method": {"name": "r²SCAN", "program": "dft", "known_error": "On alloys and other crystals with few anions or none in our tests, it missed measured formation enthalpies by 0.05 eV per atom and volumes by 1.5% on average. Its competing phases and elements may have used any of our builds. Put on one zero, their energies agreed within 0.13 meV per atom in nine of ten, but about one magnetic run in fifty ended in another state."}, "notes": ["A learned potential took the relaxation's first steps, and DFT finished it. No distortion of lower symmetry was looked for, except any that an order of spins or orbitals brings, so the crystal may be unstable against one.", "The hull is built from a list of measured and predicted phases of these elements, in the same method. Most of those were relaxed by a learned potential and then loosely by DFT, which in a few left the potential's cell as it was.", "In our tests the cohesive energies of 22 transition metals missed by 0.4 eV per atom on average, and a compound carries its elements' errors in proportion.", "The states at the Fermi level are averaged over about 0.1 eV.", "A label such as Ag1 counts that element's sites, in the structure's order.", "The formation energy is relative to fcc Sr (ferromagnetic in r²SCAN, unlike the real metal; the moments lower that metal by about 8 meV per Sr atom), hcp Y (ferromagnetic in r²SCAN, unlike the real metal; the moments lower that metal by about 40 meV per Y atom) and fcc Ag.", "Our list of phases has no other structure of this formula, so none was compared."], "structure": {"cell": {"a": 3.701, "c": 11.182}, "sites": [["Sr", "1a", 0, 0, 0], ["Y", "2g", 0, 0, 0.34], ["Ag", "1d", 0.5, 0.5, 0.5], ["Ag", "2h", 0.5, 0.5, 0.1976]], "relaxed_in": "r²SCAN", "before_relaxation": {"source": "a calculated one from the Alexandria database", "space_group": "P4/mmm", "cell": {"a": 3.707, "c": 11.36}, "sites": [["Sr", "1a", 0, 0, 0], ["Y", "2g", 0, 0, 0.3392], ["Ag", "1d", 0.5, 0.5, 0.5], ["Ag", "2h", 0.5, 0.5, 0.1951]]}}, "values": {"formation_energy_eV_per_atom": -0.282, "energy_above_hull_meV_per_atom": 29, "cohesive_energy_eV_per_atom": 3.39, "band_gap_eV": 0.0, "states_at_fermi_level_per_eV_per_atom": 0.73, "unenhanced_sommerfeld_coefficient_mJ_per_K2_per_mol_of_atoms": 1.73, "density_g_per_cm3": 6.39, "volume_Å3_per_atom": 25.53, "magnetic_order": "none", "dimensions_of_bonding": 3, "is_polar": false, "nearest_neighbours_Å": {"Y–Ag": 3.06, "Sr–Ag": 3.43}, "neighbours": {"Sr": "8 Ag at 3.43 Å, 4 Sr at 3.70 Å and 2 Y at 3.80 Å", "Y": "8 Ag (4 at 3.06 and 4 at 3.17 Å), 5 Y (1 at 3.58 and 4 at 3.70 Å) and 1 Sr at 3.80 Å", "Ag1": "8 Y at 3.17 Å and 6 Ag (2 at 3.38 and 4 at 3.70 Å)", "Ag2": "4 Y at 3.06 Å, 5 Ag (1 at 3.38 and 4 at 3.70 Å) and 4 Sr at 3.43 Å"}, "lowest_mixture_of_other_formulas": [{"formula": "YAg", "space_group": "Pm-3m", "share_of_atoms": 0.667, "formation_energy_eV_per_atom": -0.323, "structure_is_from": "the Materials Project"}, {"formula": "SrAg", "space_group": "Pnma", "share_of_atoms": 0.333, "formation_energy_eV_per_atom": -0.289, "structure_is_from": "the Materials Project"}], "energy_above_that_mixture_meV_per_atom": 29}, "notes_on_the_results": {"notes": ["No lower state came from starting with parallel or opposed spins."]}, "run_times": {"relaxation_and_ground_state": ["The learned potential PET-MAD, first guess at the structure, which DFT may not use (6 atoms): 13 s on 4 vCPUs (AMD EPYC).", "r²SCAN single point, 13 runs: from 6 s (6 atoms, 196 k-points, light settings) to 28 s (12 atoms, 98 k-points, spin-polarised, light settings) on 4 vCPUs (AMD EPYC), summing to 3.1 min.", "r²SCAN relaxation (6 atoms, 256 k-points, 4 steps): 19 s on 4 vCPUs (AMD EPYC).", "r²SCAN single point with band energies (6 atoms, 288 k-points, bands at 149 k-points): 21 s on 4 vCPUs (AMD EPYC).", "Together these used 16 vCPU-minutes."]}}